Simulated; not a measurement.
{"formula": "TiFe14Al", "space_group": "Cmmm", "property": "orbital make-up of the electronic states", "method": {"name": "r²SCAN, with Löwdin's projections of the states", "program": "our DFT code", "known_error": "In our tests on 61 crystals, our DFT code and VASP agreed within 0.05 eV on a centre and 1 point on a share nine times in ten, but another choice of orbitals often changes a share by 10 to 60% of itself, and typically moves a centre by 0.1 eV, or by 0.3 for an early metal's d and 0.7 for a metal's p."}, "notes": ["Our DFT code projects the states on free atoms' orbitals, made orthogonal by Löwdin's method, and our own script averages over energy, so counts and shares are approximate.", "A shell's centre is the mean energy of the middle 80% of its filled states, over all its element's atoms, and its marks are the means around their 10% and 90% points. Its count includes its share of the bonds, so a formally empty shell has one too.", "Energies are from the Fermi level, and states are counted down to −12 eV, or −17 for Ti 3d and Al 3p. A shell may have gaps between its marks, so its centre is a mean and needn't be a level. Weight in a distant band can pull a mark far out, and the centre too.", "Densities of states are of both spins, and are converged to about 5%, except beside narrow peaks and in dips. Those at the Fermi level are averaged over about 0.1 eV, so beside a steep edge they take in its tail.", "The rest of the states lies in shells that aren't named, such as most elements' outer s, or in no orbital, as between the atoms. Most metals' empty p shells aren't projected on, so their neighbours' counts and shares take in part of that weight.", "The remaining notes are on the crystal's structure and ground state.", "r²SCAN puts the magnetic metals Cr, Fe and Co too low in energy beside many of their compounds, so one that has been made can seem unstable, most of all where that element is among its competing phases.", "r²SCAN can give a metal moments that are too large, or that the real one lacks, and can choose the wrong order."], "structure": {"cell": {"a": 5.857, "b": 8.102, "c": 8.098}, "sites": [["Ti", "2a", 0, 0, 0], ["Fe", "2c", 0.5, 0, 0.5], ["Fe", "2d", 0, 0, 0.5], ["Fe", "4e", 0.25, 0.25, 0], ["Fe", "4f", 0.25, 0.25, 0.5], ["Fe", "8n", 0, 0.2532, 0.2495], ["Fe", "8o", 0.2483, 0, 0.2574], ["Al", "2b", 0.5, 0, 0]], "relaxed_in": "r²SCAN", "starting_structure": "a calculated one from the Alexandria database"}, "values": {"filled_shells": {"Ti 3d": {"electrons_per_atom": 3.0, "centre_eV": -2.19, "lower_mark_eV": -4.4, "upper_mark_eV": -0.6}, "Fe 3d": {"electrons_per_atom": 6.8, "centre_eV": -2.34, "lower_mark_eV": -4.3, "upper_mark_eV": -0.7}, "Al 3p": {"electrons_per_atom": 2.8, "centre_eV": -3.62, "lower_mark_eV": -6.1, "upper_mark_eV": -1.0}}, "states_at_the_fermi_level_per_eV_per_atom": 0.53, "mean_states_per_eV_per_atom_in_ranges_from_the_fermi_level": {"−1.5 to 0 eV": 1.35, "−0.3 to 0 eV": 0.71, "0 to 0.3 eV": 0.52, "0 to 1.5 eV": 0.5}, "shares_at_the_fermi_level_percent": {"Fe 3d": 77, "Ti 3d": 4, "Al 3p": 4, "the rest": 16}, "states_at_the_fermi_level_per_eV_per_atom_of_its_element": {"Ti 3d": 0.33, "Fe 3d": 0.46, "Al 3p": 0.31}}, "ground_state": {"method": "r²SCAN", "program": "our DFT code", "energy_above_hull_meV_per_atom": 16, "magnetic_order": "ferrimagnetic"}, "notes_on_the_results": {"notes": ["Within 1.5 eV of the Fermi level the density of states, per eV and atom and averaged over about 0.1 eV, is highest (1.96) at the lower end of that range. Within 1.5 eV of the Fermi level it is lowest (0.40) at +0.45 eV."]}, "run_times": {"this_property": ["Our DFT code, r²SCAN single point with density of states (16 atoms, 320 k-points, 1,568-point k-mesh for the density of states, spin-polarised): 98 s on 16 vCPUs (AMD EPYC)."]}}